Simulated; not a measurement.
{"formula": "La3BiN", "space_group": "P6_3/mmc", "property": "magnetic ground state among collinear orders", "method": {"name": "r²SCAN+rVV10", "program": "dft", "known_error": "On metals with no moment on V to Ni or in an f shell in our tests, it told rightly whether a magnet has a net moment or is an antiferromagnet in 4 of 7, gave moments to 7 of 18 that have no magnetic order, and made weak magnets' moments several times too large. Its competing phases and elements may have used any of our builds. Put on one zero, their energies agreed within 0.13 meV per atom in nine of ten, but about one magnetic run in fifty ended in another state."}, "notes": ["The moments are spins alone, and a site's is that within a sphere whose radius is about 0.4 of its atom's shortest bond.", "The values with spin–orbit coupling rest on a further run, with no atom moved and the spins started along c. All the others leave it out."], "caution": "Some of these results are doubtful; see the notes after them.", "structure": {"cell": {"a": 7.139, "c": 6.001}, "sites": [["La", "6h", 0.8363, 0.6726, 0.25], ["Bi", "2c", "1/3", "2/3", 0.25], ["N", "2a", 0, 0, 0]], "relaxed_in": "r²SCAN+rVV10", "starting_structure": "a calculated one from the Open Quantum Materials Database"}, "values": {"magnetic_order": "ferromagnetic", "kind_of_order_is_decided_in_this_method": false, "net_moment_μB_per_formula_unit": 0.55, "magnetisation_T": 0.049, "site_moments_μB": {"La": 0.05}, "spin_polarisation_at_fermi_level_percent": -36, "with_spin_orbit": {"net_spin_moment_μB_per_formula_unit": 0.61}, "without_it_on_the_same_k_points": {"net_spin_moment_μB_per_formula_unit": 0.62}, "list_of_orders": [{"order": "parallel spins", "energy_meV_per_magnetic_atom": 0}, {"order": "no moments", "energy_meV_per_magnetic_atom": 3.1}]}, "ground_state": {"method": "r²SCAN+rVV10", "program": "dft", "energy_above_hull_meV_per_atom": 19}, "notes_on_the_results": {"notes": ["By their coarse meshes of k-points, the list's energies can be several meV off.", "The polarisation is averaged over about 0.1 eV, and is negative since it favours the minority spin.", "The magnetic order is undecided, since a rougher run with opposed spins, which are slight within the atomic spheres, ended near or below parallel spins and wasn't followed up. The values are for the lowest of the other states. The pairs that N bridges at over 140° are La–N–La at 5.04 Å (180°). DFT often gives a metal weak moments that the real one lacks, so this one's may not be real.", "No state is clearly lower than this one, of those found from seven collinear starts. The list's distances and energies, per La, are from rougher runs with fewer k-points, on the structure relaxed from parallel spins. With the two compared states relaxed and with the full k-points, the best other state lies 5.1 meV per La higher. Most of the moment lies outside the spheres of the atoms that count as magnetic, so these energies aren't couplings between those atoms' spins. One rougher run, whose opposed spins are slight within the atomic spheres, ended 1.1 meV per La above parallel spins, and isn't counted among the other states. So parallel spins may lead by less or not at all."]}}